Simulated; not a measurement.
{"formula": "Na3FeSn3S8", "space_group": "R-3m", "property": "band gap", "method": {"name": "HSE06, without phonons or spin–orbit coupling", "program": "dft", "known_error": "In our tests HSE06 left no gap in two magnets that are measured to have one of about 1 eV or more."}, "notes": ["The calculation keeps the crystal's symmetry, so it could miss a gap that needs orbitals or charges to order, or atoms to pair.", "The remaining notes are on the crystal's structure and ground state.", "Without a U, r²SCAN can turn an insulating sulfide or selenide with moments into a metal, as r²SCAN did GaV₄S₈ in our tests, though most such metals had no gap in HSE06 either.", "r²SCAN can give a metal moments that are too large, or that the real one lacks, and can choose the wrong order."], "caution": "The crystal's structure or ground state is in some doubt; see the notes after the results.", "values": {"band_gap_eV": 0.0}, "structure": {"cell": {"a": 7.499, "c": 20.27}, "sites": [["Na", "9d", 0.5, 0, 0.5], ["Fe", "3a", 0, 0, 0], ["Sn", "9e", 0.5, 0, 0], ["S", "6c", 0, 0, 0.257], ["S", "18h", 0.1604, 0.8396, 0.0682]], "relaxed_in": "r²SCAN", "starting_structure": "a calculated one from the Alexandria database"}, "ground_state": {"method": "r²SCAN", "program": "dft", "energy_above_hull_meV_per_atom": 43, "band_gap_eV": 0.0, "band_gap_with_spin_orbit_eV": 0.0, "magnetic_order": "antiferromagnetic"}, "notes_on_the_results": {"notes": ["The remaining notes are on the crystal's structure and ground state.", "A non-collinear magnetic order, of which none was calculated, is likely to be lower."]}, "run_times": {"this_property": ["HSE06 single point with band energies, 2 runs (30 atoms, 24 k-points, bands at 6 k-points, spin-polarised): 2.7 to 2.9 min each on 32 vCPUs (Intel Xeon).", "PBEsol+U single point, 2 runs (30 atoms, 4 k-points, spin-polarised): 14 to 16 s each on 4 vCPUs (Intel Xeon).", "PBEsol+U search for the lowest filling of the orbitals (30 atoms, 4 k-points, spin-polarised, light settings): 1.9 min on 4 vCPUs (Intel Xeon).", "Together these used 3.2 vCPU-hours."]}}